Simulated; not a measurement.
{"formula": "BaHgSe2", "space_group": "Pmc2_1", "property": "piezoelectric response", "method": {"name": "r²SCAN+rVV10, from the Berry phases and stresses of strained cells, the Born charges and the vibrations at Γ, at 0 K, with the response to a field in r²SCAN", "program": "dft", "known_error": "In our tests of r²SCAN on three crystals like wurtzite, d₃₃ was 2 to 20% from the measured one, and a soft crystal's coefficients, or those whose electrons' and atoms' parts largely cancel, can be much further off."}, "notes": ["The coefficients are the independent ones of one domain, in Voigt's notation, with x along a and y in the plane of a and b. e is for a held strain, and d for a free crystal. Both change sign in the inverted crystal.", "The values leave out spin–orbit coupling.", "The remaining notes are on the crystal's structure and ground state.", "Without spin–orbit coupling, a narrow gap in r²SCAN+rVV10 of a compound of Sb, Te, Hg or Tl can be too wide as well as too narrow."], "structure": {"cell": {"a": 4.374, "b": 14.906, "c": 7.608}, "sites": [["Ba", "2a", 0, 0.1012, 0], ["Ba", "2a", 0, 0.3916, 0.3201], ["Hg", "2b", 0.5, 0.1433, 0.5066], ["Hg", "2b", 0.5, 0.3515, 0.8395], ["Se", "2a", 0, 0.2263, 0.621], ["Se", "2b", 0.5, 0.0164, 0.2755], ["Se", "2b", 0.5, 0.2603, 0.1116], ["Se", "2b", 0.5, 0.4701, 0.6113]], "relaxed_in": "r²SCAN+rVV10", "starting_structure": "a measured one from the Crystallography Open Database"}, "values": {"largest_longitudinal_e_C_per_m2": 0.42, "largest_longitudinal_d_pC_per_N": 11.9, "largest_shear_d_pC_per_N": 23.6, "size_of_hydrostatic_d_pC_per_N": 4.4, "largest_longitudinal_g_mV_m_per_N": 84.7, "largest_thickness_coupling_k2_percent": 2.3, "largest_shear_thickness_coupling_k2_percent": 5.2, "largest_clamped_film_e31f_C_per_m2": 0.33, "largest_harvesting_figure_GPa": 0.77, "e_C_per_m2": {"e15": 0.34, "e24": 0.05, "e31": 0.3, "e32": -0.01, "e33": 0.2}, "d_pC_per_N": {"d15": 23.6, "d24": 2.0, "d31": 5.2, "d32": -4.8, "d33": 4.0}, "elastic_constants_GPa": {"C11": 64.4, "C12": 26.3, "C13": 23.1, "C22": 55.1, "C23": 29.9, "C33": 56.7, "C44": 23.9, "C55": 14.5, "C66": 17.6}}, "ground_state": {"method": "r²SCAN+rVV10", "program": "dft", "energy_above_hull_meV_per_atom": 0, "magnetic_order": "none"}, "notes_on_the_results": {"notes": ["The longitudinal e is largest in size along (x, y, z) = (0.76, 0.00, 0.65), at +0.42 C/m². Of that, −0.07 comes from the electrons with the atoms held, and +0.49 from the atoms' shifts.", "A plate's most nearly longitudinal thickness vibration has a coupling k² of up to 2.3%, with the plate's normal along (x, y, z) = (0.72, 0.00, 0.69). Along it, the static permittivity with the cell held is 15.1, and the stiffness against stretching is 56 GPa. A shear thickness vibration's k² is up to 5.2%, with the normal along a. Its motion is along (x, y, z) = (0.00, 0.00, 1.00), with an e of 0.34 C/m² in size and a stiffness at zero field of 14.5 GPa. The static permittivity along that normal is 16.4.", "In a film that its substrate holds in the plane, the transverse coefficient e₃₁,f, which is the charge on its faces for a stretch in the plane, is up to 0.33 C/m² in size, with the film's normal along (x, y, z) = (0.86, 0.00, 0.51). With that normal, e₃₁,f is −0.33 C/m² for a stretch along (x, y, z) = (−0.51, 0.00, 0.86), against −0.21 for one across that. Of the −0.33, +0.08 comes from the electrons with the atoms held, and −0.41 from the atoms' shifts, to which the vibration at 120 cm⁻¹ (61% Se and 33% Ba, by kinetic energy) gives −0.25. The harvesting figure e₃₁,f²/ε is up to 0.77 GPa, with the normal along (x, y, z) = (0.85, 0.00, 0.52), where the film's relative permittivity is 16.1.", "In size, the largest longitudinal d is 11.9 pC/N, along (x, y, z) = (0.78, 0.00, 0.62). The largest voltage coefficient g of a plate with electrodes on its faces, which is d over the free crystal's permittivity, both along its normal, is 84.7 mV m/N, along (x, y, z) = (0.75, 0.00, 0.66). The largest shear coefficient of any cut is 23.6 pC/N in size, with the field along a, and the shear in a plane that contains the field. The hydrostatic coefficient, which is the polarisation that an equal pressure on all sides gives, is 4.4 pC/N in size. For a field along the polar axis, in whichever sense gives the larger result, the least of the three principal strain coefficients is −4.8 pC/N."]}, "run_times": {"this_property": ["r²SCAN+rVV10 finite-difference Γ-point phonons with their ground state (16 atoms, 60 k-points): 6.8 min on 16 vCPUs (Intel Xeon).", "r²SCAN DFPT permittivity and Born charges with their ground state (16 atoms, 60 k-points, 180-point k-mesh for the density and further k-points of its own for the field's response): 4.8 min on 16 vCPUs (Intel Xeon).", "r²SCAN+rVV10 single point with Berry-phase polarisation, 7 runs (16 atoms, 120 k-points): 16 to 43 s each on 16 vCPUs, summing to 3.6 min.", "Together these used 4.1 vCPU-hours."]}}